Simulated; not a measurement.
{"material": "Bi(0001) on TiSi₂(001) (C54 structure)", "family": "metal films on silicides and a germanide", "design": {"metal": "Bi(0001)", "substrate": "TiSi2(001)"}, "interface": "Bi(0001) on TiSi₂(001) (C54 structure)", "metal_structure": "α-arsenic", "model": "A clean film on a clean face, at 0 K. It is strained to a common cell with at least six of its atoms to a layer, and never to a smaller one or a multiple of that, even where the two lattices match, so it usually meets the face at many different sites. The work of adhesion is the work to part them, or twice the metal's surface energy if that is less. The contact angle follows from it by the Young–Dupré equation.", "method": "r²SCAN+rVV10 with PAW at 450 eV, in the DFT code. The learned potential PET-MAD searched for the face's reconstruction and the film's placing, and DFT relaxed the lowest that it found, with the ceramic's lower half held and the film's outer layers rigid. There is no dipole correction. The metal's surface energy is for the film's own strain, by r²SCAN+rVV10, with its own PAW datasets and a smooth cutoff centred on 330 eV. The crystal was strained in the plane as the film is, and its planes' spacing was relaxed. A slab of eight such planes, with one cell in the plane and so no room to reconstruct, was relaxed along its normal, and counted from that crystal. Left free, its planes had moved sideways by under 0.5 Å. With no strain that method gives 0.31 J/m², against 0.31 at 450 eV in the DFT code. Each material's crystal, the ceramic's surface energy and an insulator's band edges were calculated once beforehand, and aren't among this design's timed runs. The crystals and edges are from the DFT code, and a surface energy whose method isn't given above is from the DFT code.", "check_against_measurements": {"summary": "No measurement of wetting was found for these crystals, so the values are unchecked. On insulating oxides and halides, the same method's changes were 0.73 J/m² off, against 0.84 for predicting none.", "properties": {}}, "warnings": ["There is no spin–orbit coupling, which weakens the bonds of metallic bismuth, and lowers the conduction edge of a compound of lead or bismuth."], "caution": "Some of these results are doubtful; see the notes after them.", "work_of_adhesion_J_per_m2": 0.74, "work_to_part_J_per_m2": 1.05, "work_to_part_before_sides_relax_J_per_m2": 1.39, "work_to_part_by_PET_MAD_J_per_m2": 0.72, "given_back_as_sides_relax_J_per_m2": {"film": 0.29, "ceramic": 0.04}, "contact_angle_degrees": 0, "metal_surface_energy_J_per_m2": 0.37, "ceramic_surface_energy_mean_of_both_faces_J_per_m2": 2.26, "first_layer_above_highest_ceramic_atom_angstrom": 2.45, "first_layer_to_nearest_ceramic_atom": {"Bi–Si": {"least_angstrom": 2.76, "mean_angstrom": 3.05, "film_atoms": 7, "film_atoms_near_the_least": 4, "near_means_within_angstrom": 0.35}, "Bi–Ti": {"least_angstrom": 2.85, "mean_angstrom": 3.06, "film_atoms": 7, "film_atoms_near_the_least": 6, "near_means_within_angstrom": 0.35}}, "in_the_top_angstrom_of_a_cell_of_the_bare_face": "1 Ti and 2 Si", "area_angstrom2": 137.1, "film_principal_strains": [0.0553, 0.0485], "angle_as_laid_between_film_shortest_in_plane_bond_and_face_shortest_repeat_degrees": 21.7, "k_mesh": [3, 3, 1], "crystals": ["TiSi₂ is indexed in Fddd, with a = 4.771 Å, b = 8.210 Å, c = 8.514 Å, as DFT relaxed it. It started from the Crystallography Open Database's entry 1532210, which PET-MAD relaxed first.", "Bi is indexed in R-3m, with a = 4.521 Å, c = 12.034 Å, as DFT relaxed it. It started from the Crystallography Open Database's entry 9009658, which PET-MAD relaxed first."], "structure_relaxed_by_PET_MAD": {"cell_angstrom": [[-11.846, 4.125, 0.0], [2.305, -12.375, 0.0], [0.0, 0.0, 29.491]], "elements": ["Si", "Si", "Si", "Si", "Si", "Si", "Si", "Si", "Si", "Si", "Si", "Si", "Si", "Si", "Ti", "Ti", "Ti", "Ti", "Ti", "Ti", "Ti", "Ti", "Ti", "Ti", "Ti", "Ti", "Ti", "Ti", "Si", "Si", "Si", "Si", "Si", "Si", "Si", "Si", "Si", "Si", "Si", "Si", "Si", "Si", "Ti", "Ti", "Ti", "Ti", "Ti", "Ti", "Ti", "Si", "Si", "Si", "Si", "Si", "Si", "Si", "Si", "Si", "Si", "Si", "Si", "Si", "Si", "Ti", "Ti", "Ti", "Ti", "Ti", "Ti", "Ti", "Si", "Si", "Si", "Si", "Si", "Si", "Si", "Si", "Si", "Si", "Si", "Si", "Si", "Si", "Bi", "Bi", "Bi", "Bi", "Bi", "Bi", "Bi", "Bi", "Bi", "Bi", "Bi", "Bi", "Bi", "Bi", "Bi", "Bi", "Bi", "Bi", "Bi", "Bi", "Bi", "Bi", "Bi", "Bi", "Bi", "Bi", "Bi", "Bi", "Bi", "Bi", "Bi", "Bi", "Bi", "Bi", "Bi", "Bi", "Bi", "Bi", "Bi", "Bi", "Bi", "Bi"], "positions_angstrom": [[-3.575, -7.642, 5.513], [-5.926, -3.518, 5.513], [-8.277, 0.607, 5.513], [1.172, -7.642, 5.513], [-1.178, -3.518, 5.513], [-3.529, 0.607, 5.513], [-8.323, -7.642, 5.513], [-3.617, -4.732, 5.513], [-5.968, -0.607, 5.513], [-6.014, -8.857, 5.513], [-10.716, -0.607, 5.513], [-1.22, -0.607, 5.513], [-1.266, -8.857, 5.513], [-8.365, -4.732, 5.513], [-5.97, -6.187, 5.5], [-8.321, -2.062, 5.5], [-10.671, 2.062, 5.5], [-1.222, -6.187, 5.5], [-3.573, -2.062, 5.5], [-5.924, 2.062, 5.5], [1.129, -10.312, 5.5], [-3.595, -6.187, 7.63], [-5.946, -2.062, 7.63], [-8.297, 2.062, 7.63], [1.152, -6.187, 7.63], [-1.198, -2.062, 7.63], [-1.245, -10.312, 7.63], [-8.343, -6.187, 7.63], [-5.99, -4.796, 7.63], [-8.341, -0.671, 7.63], [-10.692, 3.454, 7.63], [-1.243, -4.796, 7.63], [-3.593, -0.671, 7.63], [-3.64, -8.92, 7.63], [1.108, -8.92, 7.63], [-1.2, -7.579, 7.63], [-3.551, -3.454, 7.63], [-5.902, 0.671, 7.63], [-8.299, -3.454, 7.63], [-10.65, 0.671, 7.63], [1.15, -11.704, 7.63], [-5.948, -7.579, 7.63], [-2.417, -8.252, 9.764], [-4.767, -4.105, 9.781], [-7.116, -0.01, 9.788], [-9.524, -4.124, 9.786], [-0.026, -4.151, 9.781], [-2.373, -0.004, 9.764], [-7.168, -8.243, 9.758], [-2.379, -5.52, 9.792], [-4.715, -1.354, 9.769], [-4.782, -9.639, 9.745], [-9.463, -1.376, 9.755], [0.015, -1.408, 9.754], [-0.032, -9.655, 9.803], [-7.128, -5.473, 9.796], [-4.817, -6.837, 9.742], [-7.172, -2.747, 9.803], [-9.508, 1.363, 9.756], [-0.073, -6.89, 9.764], [-2.422, -2.731, 9.793], [-4.758, 1.37, 9.79], [-9.553, -6.885, 9.74], [-2.4, -4.13, 11.974], [-4.725, 0.03, 11.996], [-4.882, -8.233, 11.85], [-9.524, 0.004, 11.927], [0.09, -0.03, 11.87], [-0.023, -8.272, 11.941], [-7.156, -4.131, 12.051], [-2.478, -6.816, 11.88], [-4.795, -2.621, 11.88], [-7.192, 1.495, 11.888], [-9.507, -2.612, 11.88], [-0.048, -2.661, 11.868], [0.124, -11.011, 11.915], [-7.166, -6.764, 11.886], [-4.754, -5.597, 11.862], [-7.102, -1.47, 11.916], [-9.491, 2.637, 11.841], [0.005, -5.638, 11.892], [-2.327, -1.436, 11.893], [-2.66, -9.659, 11.859], [-9.49, -5.657, 11.868], [-12.648, -1.159, 14.648], [-13.069, -5.885, 14.254], [-9.716, -4.14, 14.298], [-13.722, -11.61, 14.458], [-9.453, -8.829, 14.72], [-16.959, -3.48, 14.649], [-6.004, -12.014, 14.616], [-14.337, -3.303, 16.22], [-14.82, -8.561, 14.898], [-10.524, -6.504, 16.32], [-18.501, -0.868, 15.096], [-11.091, -10.934, 16.191], [-6.854, -9.502, 16.257], [-9.964, -1.639, 16.224], [-15.336, -0.936, 18.368], [-16.041, -5.65, 18.368], [-11.622, -3.882, 18.368], [-7.204, -2.115, 18.368], [-12.327, -8.597, 18.368], [-7.909, -6.829, 18.368], [-8.613, -11.543, 18.368], [-12.626, -1.329, 19.98], [-13.33, -6.043, 19.98], [-8.912, -4.275, 19.98], [-14.035, -10.757, 19.98], [-9.616, -8.989, 19.98], [-17.044, -3.097, 19.98], [-5.902, -11.936, 19.98], [-14.333, -3.49, 22.379], [-15.038, -8.204, 22.379], [-10.619, -6.436, 22.379], [-18.047, -0.543, 22.379], [-11.324, -11.15, 22.379], [-6.906, -9.382, 22.379], [-9.915, -1.722, 22.379], [-15.336, -0.936, 23.992], [-16.041, -5.65, 23.992], [-11.622, -3.882, 23.992], [-7.204, -2.115, 23.992], [-12.327, -8.597, 23.992], [-7.909, -6.829, 23.992], [-8.613, -11.543, 23.992]]}, "structure_relaxed_by_DFT": {"cell_angstrom": [[-11.846, 4.125, 0.0], [2.305, -12.375, 0.0], [0.0, 0.0, 29.491]], "elements": ["Si", "Si", "Si", "Si", "Si", "Si", "Si", "Si", "Si", "Si", "Si", "Si", "Si", "Si", "Ti", "Ti", "Ti", "Ti", "Ti", "Ti", "Ti", "Ti", "Ti", "Ti", "Ti", "Ti", "Ti", "Ti", "Si", "Si", "Si", "Si", "Si", "Si", "Si", "Si", "Si", "Si", "Si", "Si", "Si", "Si", "Ti", "Ti", "Ti", "Ti", "Ti", "Ti", "Ti", "Si", "Si", "Si", "Si", "Si", "Si", "Si", "Si", "Si", "Si", "Si", "Si", "Si", "Si", "Ti", "Ti", "Ti", "Ti", "Ti", "Ti", "Ti", "Si", "Si", "Si", "Si", "Si", "Si", "Si", "Si", "Si", "Si", "Si", "Si", "Si", "Si", "Bi", "Bi", "Bi", "Bi", "Bi", "Bi", "Bi", "Bi", "Bi", "Bi", "Bi", "Bi", "Bi", "Bi", "Bi", "Bi", "Bi", "Bi", "Bi", "Bi", "Bi", "Bi", "Bi", "Bi", "Bi", "Bi", "Bi", "Bi", "Bi", "Bi", "Bi", "Bi", "Bi", "Bi", "Bi", "Bi", "Bi", "Bi", "Bi", "Bi", "Bi", "Bi"], "positions_angstrom": [[-3.575, -7.642, 5.513], [-5.926, -3.518, 5.513], [-8.277, 0.607, 5.513], [1.172, -7.642, 5.513], [-1.178, -3.518, 5.513], [-3.529, 0.607, 5.513], [-8.323, -7.642, 5.513], [-3.617, -4.732, 5.513], [-5.968, -0.607, 5.513], [-6.014, -8.857, 5.513], [-10.716, -0.607, 5.513], [-1.22, -0.607, 5.513], [-1.266, -8.857, 5.513], [-8.365, -4.732, 5.513], [-5.97, -6.187, 5.5], [-8.321, -2.062, 5.5], [-10.671, 2.062, 5.5], [-1.222, -6.187, 5.5], [-3.573, -2.062, 5.5], [-5.924, 2.062, 5.5], [1.129, -10.312, 5.5], [-3.595, -6.187, 7.63], [-5.946, -2.062, 7.63], [-8.297, 2.062, 7.63], [1.152, -6.187, 7.63], [-1.198, -2.062, 7.63], [-1.245, -10.312, 7.63], [-8.343, -6.187, 7.63], [-5.99, -4.796, 7.63], [-8.341, -0.671, 7.63], [-10.692, 3.454, 7.63], [-1.243, -4.796, 7.63], [-3.593, -0.671, 7.63], [-3.64, -8.92, 7.63], [1.108, -8.92, 7.63], [-1.2, -7.579, 7.63], [-3.551, -3.454, 7.63], [-5.902, 0.671, 7.63], [-8.299, -3.454, 7.63], [-10.65, 0.671, 7.63], [1.15, -11.704, 7.63], [-5.948, -7.579, 7.63], [-2.425, -8.241, 9.773], [-4.768, -4.105, 9.827], [-7.126, 0.002, 9.821], [-9.53, -4.132, 9.808], [-0.024, -4.144, 9.807], [-2.368, -0.018, 9.762], [-7.172, -8.238, 9.787], [-2.39, -5.506, 9.795], [-4.724, -1.368, 9.793], [-4.785, -9.638, 9.745], [-9.478, -1.395, 9.768], [0.012, -1.423, 9.77], [-0.033, -9.676, 9.824], [-7.131, -5.494, 9.809], [-4.818, -6.816, 9.765], [-7.159, -2.746, 9.82], [-9.511, 1.382, 9.754], [-0.07, -6.864, 9.782], [-2.42, -2.72, 9.812], [-4.769, 1.384, 9.793], [-9.554, -6.877, 9.754], [-2.436, -4.133, 12.01], [-4.74, 0.051, 12.03], [-4.852, -8.235, 11.874], [-9.471, 0.009, 11.926], [0.058, -0.033, 11.902], [-0.044, -8.255, 11.965], [-7.204, -4.144, 12.084], [-2.44, -6.785, 11.867], [-4.826, -2.605, 11.939], [-7.157, 1.538, 11.875], [-9.514, -2.632, 11.881], [-0.074, -2.665, 11.874], [0.018, -11.061, 11.933], [-7.172, -6.751, 11.907], [-4.811, -5.612, 11.907], [-7.127, -1.48, 11.923], [-9.448, 2.63, 11.824], [0.047, -5.609, 11.923], [-2.385, -1.414, 11.919], [-2.519, -9.649, 11.851], [-9.548, -5.662, 11.87], [-12.682, -1.127, 14.664], [-13.062, -5.832, 14.329], [-9.739, -4.131, 14.278], [-13.742, -11.64, 14.508], [-9.455, -8.845, 14.727], [-16.935, -3.465, 14.64], [-5.888, -12.064, 14.59], [-14.288, -3.403, 16.159], [-14.649, -8.581, 14.954], [-10.514, -6.489, 16.28], [-18.54, -0.889, 15.088], [-11.15, -10.93, 16.187], [-6.818, -9.535, 16.192], [-9.984, -1.63, 16.158], [-15.312, -0.918, 18.246], [-16.016, -5.632, 18.246], [-11.598, -3.865, 18.246], [-7.18, -2.097, 18.246], [-12.302, -8.579, 18.246], [-7.884, -6.811, 18.246], [-8.589, -11.525, 18.246], [-12.601, -1.311, 19.859], [-13.306, -6.025, 19.859], [-8.887, -4.257, 19.859], [-14.01, -10.739, 19.859], [-9.592, -8.972, 19.859], [-17.02, -3.079, 19.859], [-5.878, -11.918, 19.859], [-14.309, -3.472, 22.257], [-15.013, -8.186, 22.257], [-10.595, -6.418, 22.257], [-18.023, -0.525, 22.257], [-11.299, -11.132, 22.257], [-6.881, -9.364, 22.257], [-9.89, -1.704, 22.257], [-15.312, -0.918, 23.87], [-16.016, -5.632, 23.87], [-11.598, -3.865, 23.87], [-7.18, -2.097, 23.87], [-12.302, -8.579, 23.87], [-7.884, -6.811, 23.87], [-8.589, -11.525, 23.87]]}, "work_of_adhesion_is_capped": "The calculated work to part is larger than the metal's own work of cohesion, so the work of adhesion is the latter. The work to part is the interface's, and a margin of under about 0.1 J/m² doesn't settle which would break first.", "notes_on_the_results": {"warnings": ["The first layer's atoms have moved sideways against one another by 0.5 Å in rms, so that layer has turned or rearranged under the rest of the film, and the results are for that structure. In PET-MAD this placing takes 0.72 J/m² to part, against a median of 0.74 for all 16.", "To fit the cell, the film's area is enlarged by over 5%. The metal's surface energy is that strained film's. The comparison with measurements used unstrained ones, so it doesn't test this one.", "The work to part, the contact angle and any cap on the work of adhesion are the strained film's too. A thick film or a drop would shed the strain, and its values would need a less strained cell."]}, "run_times": ["search of a film's placings with PET-MAD (126 atoms): 97 s on 16 vCPUs (Intel Xeon).", "r²SCAN+rVV10 relaxation of a slab, 5 runs (42 to 126 atoms): 62 to 643 s each on 16 vCPUs (AMD EPYC, Intel Xeon).", "r²SCAN+rVV10 relaxation of a metal's crystal and slab, 4 runs (2 to 8 atoms): 14 to 114 s each on 16 vCPUs (AMD EPYC, Intel Xeon)."]}